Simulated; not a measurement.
{"formula": "Ba6Si2O", "space_group": "P2_1/c", "property": "surface energy and band edges", "of": {"face": "(1 0 -1)", "termination": "Ba, with Ba at 0.18 Å and Ba at 0.79 Å beneath it as cut"}, "method": {"name": "r²SCAN on a slab, with HSE06 for the band edges that are marked so", "program": "dft", "known_error": "In our tests on ten faces, ionisation energies were on average 0.4 eV off in HSE06 and 0.8 in r²SCAN, and up to 1.1 and 1.7 too low (MgO), and seven faces' affinities 0.3 and 0.4 eV off on average, and up to 0.9 and 1.2; the surface energy is untested."}, "notes": ["The cut breaks 6.7 Ba–Si (3.32 to 3.59 Å) and 2.2 Ba–O (2.72 Å) bonds per nm², for the two new faces together.", "The slab is bare and stoichiometric. A learned potential (PET-OMat) chose its cut and starting positions, from which r²SCAN relaxed it, with its middle held. A reconstruction may have been missed."], "caution": "Some of these results are doubtful; see the notes after them.", "values": {"surface_energy_J_per_m2": 0.4, "ionisation_energy_eV": 2.04, "electron_affinity_eV": 1.89, "ionisation_energy_hse06_eV": 2.11, "electron_affinity_hse06_eV": 1.78, "gap_at_face_eV": 0.15, "tensile_surface_stress_averaged_over_directions_N_per_m": 1.0, "outer_atoms_move_out_from_slab_middle_A": {"Ba": 0.01}}, "structure": {"cell": {"a": 7.584, "b": 8.145, "c": 13.327, "beta": 124.56}, "sites": [["Ba", "4e", 0.1269, 0.1999, 0.4437], ["Ba", "4e", 0.2406, 0.6788, 0.4472], ["Ba", "4e", 0.3412, 0.0317, 0.2386], ["Si", "4e", 0.2249, 0.0735, 0.7498], ["O", "2a", 0, 0, 0]], "relaxed_in": "r²SCAN", "starting_structure": "a calculated one from the Alexandria database", "slab": {"atoms": 54, "thickness_A": 22.8, "surface_cell": {"a": 8.14, "b": 10.97, "gamma": 90.0}}}, "ground_state": {"method": "r²SCAN", "program": "dft", "energy_above_hull_meV_per_atom": null, "magnetic_order": "none"}, "notes_on_the_results": {"notes": ["Relaxing moves Ba atoms by up to 1.0 Å, so the values are of a face that has rearranged, and may no longer end as it was cut.", "The remaining notes are on the crystal's structure and ground state.", "In r²SCAN, a gap as narrow as this crystal's is often half the real one, or less."]}, "run_times": {"this_property": ["The learned potential PET-OMat, first guess at the structure, which DFT may not use (18 atoms): 11 s on 4 vCPUs (AMD EPYC).", "The learned potential PET-OMat, screening and relaxations of candidate slabs, 3 runs (at most 128 atoms): from 37 s (1 face) to 9.3 min (13 faces) on 16 vCPUs, summing to 12 min.", "r²SCAN relaxation in a fixed cell, 10 runs (cell with vacuum): from 28 s (18 atoms, 25 k-points, 6 steps) to 2.5 min (36 atoms, 25 k-points, 5 steps) on 16 vCPUs, summing to 15 min.", "r²SCAN single point, 17 runs: from 7 s (18 atoms, 4×4×4 k-mesh) to 3.2 min (72 atoms, 28 k-points, cell with vacuum) on 16 vCPUs, summing to 19 min.", "r²SCAN single point, 2 runs (cell with vacuum): 43 s (18 atoms, 9 k-points) and 58 s (36 atoms, 4 k-points) on 4 vCPUs (Intel Xeon).", "r²SCAN single point with band energies, 4 runs (cell with vacuum): from 3.2 min (36 atoms, 56 k-points, bands at 20 k-points) to 6.6 min (72 atoms, 28 k-points, bands at 17 k-points) on 16 vCPUs (Intel Xeon), summing to 17 min.", "r²SCAN single point with band energies, 2 runs (18 atoms, bands at 1 k-point): 35 s (24 k-points) and 41 s (36 k-points) on 4 vCPUs (Intel Xeon).", "HSE06 single point with band energies (18 atoms, 18 k-points, bands at 4 k-points): 27 s on 32 vCPUs (Intel Xeon).", "HSE06 single point with band energies, 2 runs (18 atoms, 18 k-points, bands at 7 k-points): 33 to 35 s each on 32 vCPUs (AMD EPYC).", "HSE06 single point, 4 runs (cell with vacuum): from 28 s (18 atoms, 9 k-points) to 3.0 min (36 atoms, 6 k-points) on 16 vCPUs, summing to 7.3 min.", "Together these used 20 vCPU-hours.", "These runs were for 4 cuts of its faces together."]}}